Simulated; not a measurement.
{"formula": "CoGe4", "space_group": "P3_121", "property": "plasma frequency and Fermi velocity", "method": {"name": "r²SCAN", "program": "The DFT code and BoltzTraP2 26.3.1", "known_error": "In our tests on 28 metals, its plasma frequencies missed the measured ones by 13% in the median and were mostly too high, most of all in the magnets Fe and FeSn, at 1.7 and 2.6 times the measured."}, "notes": ["BoltzTraP2 interpolated the bands from 238 irreducible k-points. The sums over the Fermi surface are at 300 K, without spin–orbit coupling. The plasma frequency is Drude's, unscreened. All electrons are taken to have one mean free path λ, which isn't calculated. Correlations that make electrons heavier are left out.", "The remaining notes are on the crystal's structure and ground state.", "r²SCAN puts the magnetic metals Cr, Fe and Co too low in energy beside many of their compounds, so one that has been made can seem unstable, most of all where that element is among its competing phases."], "values": {"plasma_frequency_eV": 1.87, "rms_fermi_velocity_1e5_m_per_s": 3.03, "resistivity_times_mean_free_path_1e-16_ohm_m2": 45.7, "lowest_plasma_frequency_eV": 1.26, "highest_plasma_frequency_eV": 2.71, "resistivity_times_mean_free_path_along_best_axis_1e-16_ohm_m2": 23.3, "resistivity_times_mean_free_path_along_worst_axis_1e-16_ohm_m2": 87.9}, "structure": {"cell": {"a": 6.052, "c": 7.639}, "sites": [["Co", "3a", 0.318, 0, "1/3"], ["Ge", "3b", 0.061, 0, "5/6"], ["Ge", "3b", 0.615, 0, "5/6"], ["Ge", "6c", 0.2336, 0.4922, 0.9374]], "relaxed_in": "r²SCAN", "starting_structure": "a guess, made by putting other elements into a known structure and scaling its cell"}, "ground_state": {"method": "r²SCAN", "program": "dft", "energy_above_hull_meV_per_atom": 141, "magnetic_order": "none"}, "notes_on_the_results": {"notes": ["The plasma frequency is 1.26 eV in the ab plane and 2.71 along c, with a root mean square of 1.87. On their own k-mesh, these sums have 0.24 states per eV and atom at the Fermi level.", "The resistivity times λ is 87.9 × 10⁻¹⁶ Ω m² in the ab plane and 23.3 along c, with a harmonic mean of 45.7."]}, "run_times": {"this_property": ["r²SCAN single point with band energies, 5 runs (15 atoms, 240 k-points): from 15 s (bands at 50 k-points) to 53 s (bands at 320 k-points) on 16 vCPUs (AMD EPYC), summing to 2.9 min.", "BoltzTraP2, band interpolation and Boltzmann transport, 3 runs (15 atoms): from 3 s (6 bands, 50 irreducible k-points) to 3 s (6 bands, 238 irreducible k-points) on 4 vCPUs (AMD EPYC), summing to 9 s.", "Together these used 46 vCPU-minutes."]}}